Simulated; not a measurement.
{"formula": "CaYV2O6", "space_group": "Pc", "property": "orbital make-up of the electronic states", "method": {"name": "r²SCAN+U (U = 1 eV on V), with Löwdin's projections of the states", "program": "our DFT code", "known_error": "In our tests on eleven compounds of Cr to Ni, VASP's U, which acts on other orbitals than our DFT code's, gave the d states 1 to 9 points more of the valence edge, in one made the lowest empty state another band's, and moved the d states' centre up by up to 0.4 eV and the anion's p down by up to 0.6 in the five where those were compared, while another choice of orbitals often changes a share by 10 to 60% of itself."}, "notes": ["Our DFT code projects the states on free atoms' orbitals, made orthogonal by Löwdin's method, and our own script averages over energy, so counts and shares are approximate.", "A shell's centre is the mean energy of the middle 80% of its filled states, over all its element's atoms, and its marks are the means around their 10% and 90% points. Its count includes its share of the bonds, so a formally empty shell has one too.", "What a shell has below the lowest energy that is counted, as in the 2s bands of N, O and F, is left out, so its count can be short.", "Energies are from the valence-band top, and states are counted down to −12 eV. A shell may have gaps between its marks, so its centre is a mean and needn't be a level. Weight in a distant band can pull a mark far out, and the centre too.", "The U lowers the filled states of the shell that it acts on and raises the empty ones, so these figures depend on its size.", "The shares of the highest filled and the lowest empty state are means over any states that are degenerate with them. Those within 0.3 eV can differ, since a flatter band nearby can outweigh that state.", "The rest of the states lies in shells that aren't named, such as most elements' outer s, or in no orbital, as between the atoms. Most metals' empty p shells aren't projected on, so their neighbours' counts and shares take in part of that weight.", "The empty d shell of Ca is projected on for the shares, and not for the counts.", "The d shells of Ca and Y are wide enough to take in part of the neighbours' states, so their weight in the filled states can be too high.", "The remaining notes are on the crystal's structure and ground state.", "In our tests on oxides, the gap in r²SCAN with a U missed measured ones by 0.5 eV on average, and was about as often too wide as too narrow.", "r²SCAN+U can choose the wrong magnetic order, or give one to a crystal that really has none."], "caution": "The crystal's structure or ground state is in some doubt; see the notes after the results.", "structure": {"cell": {"a": 5.266, "b": 5.505, "c": 9.222, "beta": 124.51}, "sites": [["Ca", "2a", 0, 0.1959, 0], ["Y", "2a", 0.4748, 0.3154, 0.4988], ["V", "2a", 0.2383, 0.2458, 0.7497], ["V", "2a", 0.7383, 0.2465, 0.2491], ["O", "2a", 0.0943, 0.0535, 0.3006], ["O", "2a", 0.3959, 0.4566, 0.202], ["O", "2a", 0.4809, 0.0632, 0.7007], ["O", "2a", 0.573, 0.2805, 0.999], ["O", "2a", 0.8857, 0.2219, 0.4989], ["O", "2a", 0.9972, 0.4462, 0.7916]], "relaxed_in": "r²SCAN+U (U = 1 eV on V)", "starting_structure": "a guess, made by putting other elements into another crystal's structure, and relaxing or resizing it with learned potentials"}, "values": {"filled_shells": {"Y 4d": {"electrons_per_atom": 1.2, "centre_eV": -4.72, "lower_mark_eV": -6.2, "upper_mark_eV": -2.8}, "V 3d": {"electrons_per_atom": 3.0, "centre_eV": -3.34, "lower_mark_eV": -6.0, "upper_mark_eV": -0.2}, "O 2p": {"electrons_per_atom": 5.0, "centre_eV": -4.18, "lower_mark_eV": -6.0, "upper_mark_eV": -2.6}}, "shares_within_0.3_eV_of_the_valence_band_top_percent": {"V 3d": 74, "O 2p": 23, "Y 4d": 1, "Ca 3d": 1, "the rest": 2}, "shares_within_0.3_eV_of_the_conduction_band_bottom_percent": {"V 3d": 77, "O 2p": 19, "Y 4d": 2, "Ca 3d": 1, "the rest": 2}, "shares_of_the_highest_filled_state_percent": {"V 3d": 72, "O 2p": 25, "Y 4d": 1, "the rest": 1}, "shares_of_the_lowest_empty_state_percent": {"V 3d": 78, "O 2p": 18, "Y 4d": 1, "Ca 3d": 1, "the rest": 2}}, "ground_state": {"method": "r²SCAN+U", "program": "our DFT code", "energy_above_hull_meV_per_atom": 6, "magnetic_order": "antiferromagnetic"}, "notes_on_the_results": {"notes": ["The remaining notes are on the crystal's structure and ground state.", "The crystal's structure is within 0.1 Å of space group Pmn2_1.", "The crystal lies 6 meV per atom above another structure of this formula, one built by analogy with a form of CaNdMn₂O₆, in space group P2_1.", "The electrons with a U may settle in several states, and this is the lowest that a search found in this cell."]}, "run_times": {"this_property": ["Our DFT code, r²SCAN+U single point with density of states, 2 runs (20 atoms, 144 k-points, 880-point k-mesh for the density of states, spin-polarised): 4.3 to 6.9 min each on 16 vCPUs (AMD EPYC).", "Of these, the runs added for the analysis of the shells (methods run: r²SCAN+U) used 69 vCPU-minutes.", "Of these, the runs added for the analysis of the band edges (methods run: r²SCAN+U) used 1.8 vCPU-hours.", "A calculation may also rest on runs that weren't added for it."]}}